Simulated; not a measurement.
{"formula": "Ca3Pd3Ag", "space_group": "Cmcm", "property": "optical response and colour of a metal", "method": {"name": "r²SCAN", "program": "dft", "known_error": "In our tests on 21 metals, its reflectance near 633 nm missed the measured one by 4 percentage points in the median, but by 19 to 28 in copper, TiN and AuAl₂, and in an earlier test by 38 in VN."}, "notes": ["The spectrum is that of independent particles, without local fields or spin–orbit coupling. The free electrons' damping isn't calculated, but taken as 0.1 eV. The transitions between bands are smeared by 0.1 eV, and their lifetimes, which would smooth peaks and dips, are left out.", "A reflectance is a flat surface's at normal incidence, and the colour is that of its mirror reflection in daylight. They and ε are means over polarisations. The film is free-standing and has that mean ε, and the sunlight is AM1.5G. The sphere is far smaller than the wavelength, and a value for a range is a mean over photon energy.", "The lowest plasmon is taken as the first energy at which ε₁ rises through zero with an ε₂ under 2, or under 5 if that zero is sharp. The strongest peak of energy loss can lie far higher. Over 8 eV ε₁ often grazes zero, so the plasmon can be many eV wide, and another zero could have counted. Its energy hasn't been tested against measurement."], "structure": {"cell": {"a": 4.316, "b": 10.376, "c": 14.03}, "sites": [["Ca", "4c", 0, 0.0232, 0.25], ["Ca", "8f", 0, 0.302, 0.1016], ["Pd", "4c", 0, 0.7377, 0.25], ["Pd", "8f", 0, 0.4082, 0.594], ["Ag", "4a", 0, 0, 0]], "relaxed_in": "r²SCAN", "starting_structure": "a calculated one from the Alexandria database"}, "values": {"unscreened_plasma_energy_of_free_electrons_eV": 3.72, "least_unscreened_plasma_energy_over_polarisations_eV": 3.57, "polarisation_of_plasmon_and_onset": "none, as they are those of the mean ε", "lowest_plasmon_eV": 8.95, "interband_onset_eV": null, "reflectance_percent": {"450 nm": 43, "550 nm": 53, "633 nm": 54, "650 nm": 54}, "permittivity_at_633_nm": {"ε1": -4.3, "ε2": 11}, "interband_ε2": {"0.5 eV": 46, "0.75 eV": 29, "1 eV": 36, "1.25 eV": 19, "1.5 eV": 15, "2 eV": 11, "3 eV": 6.4, "5 eV": 4.5}, "plasmonic_quality_−ε1/ε2_at_633_nm": 0.37, "colour_CIELAB": {"L*": 77, "a*": -1, "b*": 9, "C*": 9}, "sunlight_absorbed_by_an_opaque_piece_percent": 42, "daylight_through_a_10_nm_film_percent": 40, "width_of_hyperbolic_range_eV": 0.0, "absorption_of_a_small_sphere_in_water_um2_per_um3": {"400 to 700 nm": 30, "700 to 1350 nm": 7.2}, "mean_interband_ε2_from_800_to_2500_nm": 28}, "ground_state": {"method": "r²SCAN", "program": "dft", "energy_above_hull_meV_per_atom": 17, "magnetic_order": "none"}, "notes_on_the_results": {"notes": ["The free electrons' plasma energy is 3.72 eV (3.6 along a, 3.6 along b and 3.9 along c). With the transitions between bands, the lowest plasmon lies at 8.95 eV, where the mean ε₁ rises through zero and ε₂, with the free electrons' part, is 1.3.", "The mean ε₂ of the transitions between bands is already over 1 at 0.3 eV, the lowest energy that is looked at, so no onset is given. A clear window, in which it stays under 1 just above the plasmon, is looked for only where the plasmon lies under 5 eV.", "At 633 nm, depending on the polarisation, it reflects 51% along a, 51% along b and 60% along c, a contrast of 9 points.", "The absorption of a small sphere of it in water has no strong, clear peak between 0.5 and 5 eV, but rises to 97 μm² per μm³ by 5 eV. The sphere's plasmon needs ε₁ near −3.5 and a small ε₂.", "From 2.70 eV to 4.31 eV, ε₁ is negative for one polarisation and positive for another, and that is the widest of several such stretches. But to count as hyperbolic it has to be larger in size than ε₂ in both, and no such range is 0.05 eV wide. Within that stretch it comes nearest at 3.20 eV, where ε is −1.2 + 6.6i along a, 1.2 + 7.1i along b and −1.0 + 6.6i along c."]}, "run_times": {"this_property": ["r²SCAN single point with independent-particle optics (14 atoms, 240 k-points, 120-point k-mesh for the optics, 254 bands, k·p interpolation between the k-points): 80 s on 16 vCPUs (AMD EPYC)."]}}